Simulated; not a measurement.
{"formula": "Ba2La2Se5", "space_group": "Cmce", "property": "relaxed structure and formation energy", "method": {"name": "r²SCAN+rVV10", "program": "dft", "known_error": "On compounds with a large volume per atom in our tests, it missed measured formation enthalpies by 0.06 eV per atom and volumes by 1.7% on average. Its competing phases and elements may have used any of our builds. Put on one zero, their energies agreed within 0.13 meV per atom in nine of ten, but about one magnetic run in fifty ended in another state."}, "notes": ["A learned potential took the relaxation's first steps, and DFT finished it. No distortion of lower symmetry was looked for, except any that an order of spins or orbitals brings, so the crystal may be unstable against one.", "The hull is built from a list of measured and predicted phases of these elements, in the same method. Most of those were relaxed by a learned potential and then loosely by DFT, which in a few left the potential's cell as it was.", "A label such as Se1 counts that element's sites, in the structure's order.", "The formation energy is relative to bcc Ba, double hcp La and trigonal Se.", "Our list of phases has no other structure of this formula, so none was compared.", "The gap in r²SCAN+rVV10 is typically 20 to 30% too narrow, by our tests."], "structure": {"cell": {"a": 15.768, "b": 8.296, "c": 8.306}, "sites": [["Ba", "8d", 0.2, 0, 0], ["La", "8f", 0, 0.1594, 0.3401], ["Se", "4a", 0, 0, 0], ["Se", "16g", 0.1266, 0.1526, 0.6508]], "relaxed_in": "r²SCAN+rVV10", "before_relaxation": {"source": "a calculated one from the Alexandria database", "space_group": "Cmce", "cell": {"a": 15.938, "b": 8.352, "c": 8.373}, "sites": [["Ba", "8d", 0.1994, 0, 0], ["La", "8f", 0, 0.1604, 0.3391], ["Se", "4a", 0, 0, 0], ["Se", "16g", 0.1255, 0.1518, 0.6501]]}}, "values": {"formation_energy_eV_per_atom": -2.38, "energy_above_hull_meV_per_atom": 6, "cohesive_energy_eV_per_atom": 5.32, "band_gap_eV": 1.73, "gap_is_direct": false, "least_direct_gap_eV": 1.74, "density_g_per_cm3": 5.79, "volume_Å3_per_atom": 30.18, "magnetic_order": "none", "dimensions_of_bonding": 3, "is_polar": false, "nearest_neighbours_Å": {"La–Se": 2.98, "Ba–Se": 3.15}, "neighbours": {"Ba": "7 Se at 3.15 to 3.37 Å", "La": "8 Se at 2.98 to 3.27 Å and 1 La at 3.75 Å", "Se1": "4 La at 3.12 Å and 2 Ba at 3.15 Å", "Se2": "3 La (1 at 2.98, 1 at 3.26 and 1 at 3.27 Å) and 3 Ba (1 at 3.26, 1 at 3.35 and 1 at 3.37 Å)"}, "lowest_mixture_of_other_formulas": [{"formula": "BaLa2Se4", "space_group": "I-42d", "share_of_atoms": 0.778, "formation_energy_eV_per_atom": -2.383, "structure_is_from": "the Materials Project"}, {"formula": "BaSe", "space_group": "Fm-3m", "share_of_atoms": 0.222, "formation_energy_eV_per_atom": -2.395, "structure_is_from": "the Materials Project"}], "energy_above_that_mixture_meV_per_atom": 6}, "notes_on_the_results": {"notes": ["Through its 7 Se, Ba shares faces with 4 La, edges with 4 Ba and 2 La, and corners with 5 Ba and 6 La. Through its 8 Se, La shares faces with 4 Ba and 5 La, edges with 2 Ba, and corners with 6 Ba and 2 La.", "The relaxed crystal is itself among the listed phases, one from Alexandria.", "No moments survive from a start with parallel spins.", "The band gap is indirect, from Γ to the zone-boundary point k = (1, 0, 0). The least direct gap lies at the zone-boundary point k = (1, 0, 0). Here k is in the reciprocal axes of the conventional cell."]}, "run_times": {"relaxation_and_ground_state": ["The learned potential PET-MAD, first guess at the structure, which DFT may not use (18 atoms): 12 s on 4 vCPUs (AMD EPYC).", "r²SCAN+rVV10 single point, 2 runs (18 atoms): 14 s (3×3×3 k-mesh, spin-polarised) and 16 s (90 k-points) on 16 vCPUs (AMD EPYC).", "r²SCAN+rVV10 relaxation (18 atoms, 3×3×3 k-mesh, 5 steps): 14 s on 16 vCPUs (AMD EPYC).", "r²SCAN+rVV10 single point with band energies, 2 runs (18 atoms, 3×3×3 k-mesh): 14 s (bands at 18 k-points) and 23 s (bands at 47 k-points) on 16 vCPUs (AMD EPYC).", "Together these used 22 vCPU-minutes."]}}